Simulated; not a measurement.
{"film": "amorphous In–Ga oxide (In:Ga = 3:1)", "defect": "an oxygen vacancy", "method": "Plane-wave PAW DFT in VASP 6.6.1, with the potentials In_d, Ga_d_GW, Zn, O and H, at 450 eV, in a periodic amorphous cell of about 72 metal atoms, made self-consistent at the one k-point (¼, ¼, ¼). Each run begins with a rough one in PBEsol, which in a charged cell gives a BRMIX warning, as it starts from neutral atoms. Every run is a single point at a structure that r²SCAN relaxed in our DFT code, in a cell that a learned potential had quenched. A defect's structure is a minimum from a search about one site. It needn't be the lowest there, nor its charge the stable one. The cell has one defect for about 100 O, and a uniform background cancels any charge. Its O are matched to the perfect film's by the least movement, which also names any vacant site, and a distance from the defect is from the nearest of that site and its H. r²SCAN and LAK are meta-GGAs, and HSE06 is a screened hybrid. A shift is a core electron's binding energy, as XPS sees it, less its element's mean in the perfect cell. An initial-state shift has no hole, and is that of the depth of r²SCAN's 1s level, for the metals too. A shift with the hole comes from the cost in total energy of taking an electron from one atom's O 1s, In 3d, Ga 2p or Zn 2p shell and out of the cell, while the valence electrons relax, without spin, and the atoms and the other core electrons are held. That cost less the 1s level's depth is set against its mean over eight O, or two atoms of that metal, drawn at random from the perfect cell, and the difference is added to the initial-state shift. A defect's cell is aligned with the perfect one on the levels of the half of the atoms that lie furthest from the defect. The atoms described are any hydroxyl's O, the nearest metal to any H on metal and, where electrons are trapped, the nearby metal or pair of metals whose spheres gain most s electrons in r²SCAN. Beside an H, those must also match the metals that hold the electrons in our DFT code. If that leaves no O or no metal, the most changed one is added, which is that within 4 Å whose 1s level the defect moves most, up or down. In, Ga and Zn count as bonded to O within 2.65, 2.35 and 2.5 Å, and to H within 2.45, 2.2 and 2.25, and H to O within 1.3.", "film's_making": "The film is modelled by 8 cubic, periodic and stoichiometric cells of 180 atoms, with no surface and no hydrogen of their own. A learned potential cooled each from a melt, at 10 K/ps from 1,900 to 700 K, at no pressure. r²SCAN relaxed the cells to zero pressure, though a cube keeps a shear stress of about 1 GPa, and aged them: it put a vacancy (neutral, and +2) or a proton at each O, or a hydride beside each metal atom, relaxed, undid that and relaxed again, and kept any form that was over 0.04 eV lower with no O–O or metal–metal bond. A wider search can still find lower ones. A sputtered or ALD film isn't made so, and its structure may differ.", "known_errors": "An initial-state shift can have the wrong sign beside a defect: in our first 450 or so defects, r²SCAN's hole added 0.4 to 1.0 eV at a hydroxyl, and took 0.3 to 1.0 eV from a metal with trapped electrons, 0.2 ± 0.1 from a hydride's metal and 0.1 ± 0.2 from an O beside a vacancy. Beside a charged defect that was alone, with no free carriers, the shifts would be roughly 0.2 eV higher for each positive charge and lower for each negative one, which can be 100% of them, and that isn't added. The few drawn atoms leave the zero of the shifts with a hole unsure by about 0.04 eV, or 8% of a shift of 0.5 eV. In five defects' cells, a cutoff of 600 eV or four k-points moved r²SCAN's shifts by at most 0.01 eV, or 2% of their mean size. Between gases, such shifts were within about 5% of those of PySCF with all electrons, though each metal had only two or three gases. No larger cell was tried, and no second code has repeated a film.", "lab_check": "Against hydroxyls' measured O 1s shifts in eight crystalline hydroxides and oxyhydroxides, r²SCAN's were 14% (0.16 eV) off on average, mostly too small, which passes our bar of 25%. LAK's and HSE06's were 12% off. In amorphous InGaZnO₄, ZnGa₂O₄ and ZnAl₂O₄, seven separations of O 1s from a metal's line, less the same in that metal's own oxide, were 92% (0.23 eV) off in r²SCAN, which misses that bar, though the sources themselves scatter by 0.1 to 0.3 eV. The shifts of metal–metal bonds in GaSe and InSe had the right sign and were 33% too small, but are too few for a test. No shift at a vacancy or a hydride was checked.", "series": "XPS shifts: oxygen vacancies in amorphous In–Ga oxide (In:Ga = 3:1)", "cell": {"name": "cell 8, site 91", "atoms_with_no_defect": "In54 Ga18 O108", "side_Å": 13.25, "film's_density_g/cm³": 6.51}, "charge": "+2", "metals_about_the_vacant_site_in_the_perfect_film": "In2Ga2", "atoms_within_4_Å_of_the_defect_or_described_below,_by_their_numbers_in_this_cell,_xyz_in_Å": "the vacant site: 0.00 0.00 0.00; Ga 59: -1.82 -0.45 -1.20; O 164: -0.10 -1.03 -1.98; Ga 63: -0.36 -1.88 1.26; O 105: -0.24 -0.36 2.28; In 29: -0.78 1.62 1.49; In 10: 1.85 -0.67 -1.29; O 171: -2.29 0.56 0.37; O 74: 1.07 -2.34 0.16; O 80: 1.08 2.24 0.75; O 78: -1.64 -2.06 -0.13; O 79: 2.90 1.02 -0.88; O 173: -2.10 1.29 -2.06; O 108: 0.63 2.33 -2.24; Ga 71: 1.41 3.19 -0.84; In 25: -0.31 -3.27 -1.47; In 16: 3.07 1.51 1.18; O 158: 3.26 -0.67 1.41; O 139: -1.65 3.31 0.41", "atoms": [{"line": "O 1s of atom 74", "is": "the most changed O within 4 Å", "neighbours_(and_how_many_O_each_metal_has)": "Ga at 1.87 Å (4 O), Ga at 1.92 Å (4 O), In at 2.33 Å (6 O), In at 2.34 Å (5 O)", "from_the_defect_Å": 2.58, "in_the_perfect_film": "Ga at 1.85 Å (4 O), Ga at 1.88 Å (5 O), In at 2.30 Å (6 O), In at 2.44 Å (6 O)", "moved_from_there_Å": 0.12, "initial-state_shift_in_r²SCAN_eV": 0.82, "of_which_the_change_from_the_perfect_film_eV": 0.76, "shift_with_the_hole_eV": {"r²SCAN": 0.92, "LAK": 0.93, "HSE06": 0.95}}, {"line": "In 3d of atom 10", "is": "the most changed metal within 4 Å", "neighbours": "O at 2.03, 2.10, 2.10, 2.20 and 2.34 Å; nearest metal Ga at 3.19 Å", "from_the_defect_Å": 2.36, "in_the_perfect_film": "O at 2.10, 2.12, 2.14, 2.14, 2.32 and 2.44 Å; nearest metal In at 3.20 Å", "moved_from_there_Å": 0.24, "initial-state_shift_in_r²SCAN_eV": 0.48, "of_which_the_change_from_the_perfect_film_eV": 0.52, "shift_with_the_hole_eV": {"r²SCAN": 0.46, "LAK": 0.46, "HSE06": 0.49}}], "other_atoms_within_4_Å": {"columns": "the atom (and its neighbours), its distance from the defect in Å, its initial-state shift in r²SCAN, and the change in that from the perfect film, in eV", "rows": ["Ga 59 (5 O, was 6 O) 2.23 0.27 0.41", "O 164 (In3Ga) 2.23 0.84 0.56", "Ga 63 (4 O, was 5 O) 2.29 0.01 0.24", "O 105 (In2Ga, was In2Ga2) 2.32 0.00 0.18", "In 29 (5 O, was 6 O) 2.34 0.11 0.36", "O 171 (In3Ga) 2.39 0.41 0.62", "O 80 (In2Ga) 2.60 -0.05 0.27", "O 78 (In2Ga2) 2.64 0.25 0.58", "O 79 (In3, was In3Ga) 3.20 -0.22 0.13", "O 173 (In2Ga2) 3.22 0.19 0.18", "O 108 (InGa2) 3.29 -0.33 0.06", "Ga 71 (4 O, was 5 O) 3.59 0.05 0.09", "In 25 (6 O) 3.60 0.44 0.27", "In 16 (5 O, was 6 O) 3.61 0.12 0.09", "O 158 (In2Ga) 3.62 0.11 0.02", "O 139 (In3) 3.72 -0.10 0.20"]}, "initial-state_shifts_in_r²SCAN_of_the_cell's_107_O": {"mean_change_from_the_perfect_film_of_the_11_within_4_Å_eV": 0.32, "greatest_eV": {"here": 0.84, "at_the_same_sites_in_the_perfect_film": 0.66}, "number_over_+0.8_eV": {"here": 2, "at_the_same_sites_in_the_perfect_film": 0}}, "rough_addition_to_the_shifts_beside_the_defect_if_it_were_alone,_with_no_background_or_free_carriers,_as_a_point_charge_in_the_film's_calculated_static_permittivity_eV": 0.34, "mean_seconds_for_one_hole_on_16_vCPUs,_with_the_last_two_starting_from_r²SCAN's_orbitals": {"the start in PBEsol": 344, "r²SCAN": 544, "LAK": 814, "HSE06": 2906}, "run_times": ["r²SCAN ground state, with core levels and field gradients, in VASP, 2 runs (179 to 180 atoms): 496 to 824 s each on 16 vCPUs (AMD EPYC).", "single points with a core hole in r²SCAN, then LAK, then HSE06, in VASP, 2 runs (179 atoms): 4,017 to 5,201 s each on 16 vCPUs (AMD EPYC).", "LAK ground state, with core levels and field gradients, in VASP (179 atoms): 796 s on 16 vCPUs (Intel Xeon).", "HSE06 ground state, with core levels and field gradients, in VASP (179 atoms): 3,148 s on 16 vCPUs (AMD EPYC)."]}